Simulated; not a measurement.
{"formula": "Li2HgBr4", "space_group": "I-4", "property": "lattice thermal conductivity", "of": {"temperature_K": 600}, "method": {"name": "the phonons' Boltzmann equation with three-phonon, four-phonon and isotope scattering, and wave-like tunnelling between branches, on forces from r²SCAN+rVV10", "program": "The DFT code, phono3py 4.13 and FourPhonon 1.3, with our own scripts for the force constants", "known_error": "In our tests near 300 K, some in PBEsol, crystals that were too anharmonic for this method or had imaginary modes came out at 0.3 to 4 times the measured value."}, "notes": ["The crystal is taken as perfectly ordered, and any mixing of its elements on one kind of site, as in a solid solution, would usually lower the conductivity, and greatly if their masses differ widely.", "Wavevectors q are in the reciprocal axes of the conventional cell.", "The values leave out spin–orbit coupling.", "The remaining notes are on the crystal's structure and ground state.", "The gap of a halide in r²SCAN+rVV10 is typically 25 to 35% too narrow, by our tests.", "With spin–orbit coupling a gap in r²SCAN+rVV10 is usually too narrow, so it needn't be nearer the real one than the gap without."], "caution": "Some of these results are doubtful; see the notes after them.", "structure": {"cell": {"a": 5.794, "c": 11.667}, "sites": [["Li", "2a", 0, 0, 0], ["Li", "2c", 0, 0.5, 0.25], ["Hg", "2b", 0, 0, 0.5], ["Br", "8g", 0.2319, 0.2466, 0.8663]], "relaxed_in": "r²SCAN+rVV10", "starting_structure": "a calculated one from the Open Quantum Materials Database"}, "values": {"conductivity_W_per_m_K": null}, "ground_state": {"method": "r²SCAN+rVV10", "program": "dft", "energy_above_hull_meV_per_atom": 36, "magnetic_order": "none"}, "notes_on_the_results": {"notes": ["The conductivity isn't settled, since in displacements as large as thermal motion's at 600 K the cubic forces are 49.3% of the harmonic ones, and we trust force constants of the lattice at rest only up to 30%. The fitted force constants give no imaginary phonon.", "Its phonons' widths are on average 20.7% of their frequencies, counting none as over 100%, where we trust this perturbation theory only up to 8%. Without four-phonon scattering, whose calculated rates are unsure once they are so high, the mean width would be 7.8%. The solution itself came to 0.28 W/(m K), as a mean over directions. That and the figures below may be far off, and count as no values. In our tests, crystals that were too anharmonic mostly came out at 0.4 to 0.9 times their measured conductivities, but CuI at 4 times. The force constants were fitted to the forces in 206 randomly displaced supercells, with Born charges found by perturbation theory with r²SCAN.", "By direction, the solution came to 0.30 W/(m K) in the plane of a and b, and 0.26 along c.", "The heat capacity is 1.46 MJ/(m³ K). In displacements as large as classical thermal motion's, the cubic forces are 49% of the harmonic ones. The strongest bonds set that figure, which says little of a loosely held atom. Over all the modes, most of which carry little heat, the phonons' widths are on average 20.7% of their frequencies, and would be 7.8% without four-phonon scattering. Four-phonon collisions make 46% of the scattering of those that carry the heat.", "Half of the heat is carried by phonons below 17 cm⁻¹, and nine tenths below 62, in a spectrum that reaches 362 and whose widest gap runs from 167 to 289. Half is carried by free paths of over 4.1 nm, in modes that hold 0.72% of the heat capacity. Half is carried by phonons that are faster than 1.1 km/s, and half by those that live longer than 3.2 ps. These medians follow whichever modes still carry the heat, so more scattering can raise them.", "By frequency, in steps of 10 cm⁻¹ from zero, the shares of the heat are 21, 38, 20, 2, 4, 4, 3, 2, 0 and 2%, with 3% above 100. By branch, counted from the lowest at each wavevector, the first 6 carry 26, 30, 25, 1, 2 and 2%, and the other 15 together 13%.", "These are the 8 modes with the largest shares of the heat on this mesh of 1,690 wavevectors, each with its number of equivalent wavevectors, its frequency, speed and lifetime, and their joint share: branch 3 at q = (1/13, 0, 0), ×4, 10 cm⁻¹, 2.1 km/s, 18 ps, 5.4%; branch 1 at q = (1/13, 0, 0), ×4, 5 cm⁻¹, 1.3 km/s, 32 ps, 3.5%; branch 3 at q = (1/13, 0, 1/5), ×8, 16 cm⁻¹, 2.0 km/s, 5.4 ps, 3.1%; branch 2 at q = (1/13, 0, 1/5), ×8, 12 cm⁻¹, 1.6 km/s, 8.3 ps, 3.0%; branch 2 at q = (1/13, 0, 0), ×4, 6 cm⁻¹, 1.2 km/s, 29 ps, 2.9%; branch 3 at q = (0, 0, 1/5), ×2, 12 cm⁻¹, 2.0 km/s, 15 ps, 2.8%; branch 3 at q = (1/13, 1/13, 0), ×4, 15 cm⁻¹, 2.2 km/s, 7.4 ps, 2.3%; branch 3 at q = (1/13, 1/13, 1/5), ×8, 22 cm⁻¹, 2.1 km/s, 3.2 ps, 1.8%. The modes nearest Γ also stand for the longer waves that the mesh misses, so their shares, and those of the lowest frequencies, depend on the mesh. The four-phonon rates are sampled at random, so the lifetime and share of a mode that is scattered mostly that way can be far off.", "It would be 47% higher without four-phonon scattering, the same with one isotope of each element, and the same by relaxation times, which treat every collision as resisting the flow. Tunnelling between modes gives 57% of it, or 0.16 W/(m K), which is left out of the shares of the heat above. Our own correction for the longest sound waves, which phono3py's mesh samples poorly, gives 5% of the conductivity. In grains of 100 nm, whose walls scatter every phonon, it is 0.27 W/(m K), or 96% as much. That includes 0.16 W/(m K) of tunnelling, which was calculated again with the walls' scattering added to the modes' widths. Of the heat in those grains, tunnelling aside, half is carried below 18 cm⁻¹ and nine tenths below 65, and the lowest three branches carry 79%. With tunnelling, the conductivity within such a grain is 0.28 W/(m K) along a, 0.28 along b and 0.25 along c. Tunnelling isn't calculated again for the mean values without four-phonon scattering and with one isotope of each element, but is held at 0.16 W/(m K).", "By the fitted force constants, the lowest optical mode at Γ is 36 cm⁻¹, moving the atoms mostly perpendicular to c, with 62% of its kinetic energy on Br and 36% on Hg; and the lowest mode of the waves that double the cell, at q = (1/2, 1/2, 0), is 20 cm⁻¹, moving the atoms mostly perpendicular to c, with 67% of its kinetic energy on Hg and 32% on Br. Under 40 cm⁻¹ the fit can be off by tens of cm⁻¹, and can hide a weak instability. A mode can be low because its atoms are heavy, so these shares needn't show which atom is held most loosely.", "At 600 K its phonons are strongly damped. Heat then also shifts their frequencies, which is left out, and can change the value by a third or more.", "A separate calculation of its harmonic spectrum, by frozen waves, found no imaginary mode at its own wavevectors.", "The remaining notes are on the crystal's structure and ground state.", "Another structure of this formula, one built by analogy in space group Pnma, lies 8 meV per atom below the crystal."]}, "run_times": {"this_property": ["Drawing of randomly displaced supercells: 1 s on 4 vCPUs (AMD EPYC).", "r²SCAN+rVV10 single point, 58 runs: from 3 s (21 atoms, 18 k-points) to 40 s (35 atoms, 6 k-points) on 16 vCPUs, summing to 7.6 min.", "r²SCAN+rVV10 single point, 152 runs: from 4 s (21 atoms, 4 k-points) to 10 s (35 atoms, 4 k-points) on 4 vCPUs (AMD EPYC), summing to 17 min.", "r²SCAN DFPT permittivity and Born charges with their ground state (7 atoms, 75 k-points, further k-points of its own for the field's response): 18 s on 16 vCPUs (Intel Xeon).", "phono3py and FourPhonon, phonon Boltzmann transport with three-phonon scattering and randomly sampled four-phonon processes, after a fit of force constants to given forces (7 atoms, 1,690 three-phonon q-points): 4.1 min on 16 vCPUs (Intel Xeon).", "Together these used 4.4 vCPU-hours."]}}